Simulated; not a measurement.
{"formula": "Ba6Sc2Al4O15", "space_group": "P2/c", "property": "point defect", "of": {"defect": "interstitial H"}, "method": {"name": "HSE06 supercell at one k-point, with the atoms held where r²SCAN left them after a search in PBEsol, and corrected for its size", "program": "VASP 6.6.1, with our DFT code for the band gap and the permittivities, and pydefect 0.10.1 for the correction", "known_error": "Hydrogen's levels were 0.09 eV from measured ones on average in eight semiconductors, though in wide gaps it came out deep where a shallow state is also seen."}, "notes": ["Charges from +1 to −1 were calculated, in a supercell of 108 atoms whose images lie 9.7 Å apart. There, at one mean-value k-point, away from Γ, VASP relaxed eleven defect structures with PBEsol, and then, with r²SCAN, the best at each charge that the defect held. A relaxation stops, often at its first step in the second functional, once it is predicted to gain under 4 meV more in the first or 8 meV in the second, and that gain is counted. One that runs out of steps may have up to 50 meV left. The size correction (after Kumagai and Oba) uses a static permittivity of 15 to 23 by axis.", "Only its likeliest places were calculated, so a lower one may have been missed. Only the nearest neighbours are listed, so longer bonds may be left out.", "The remaining notes are on the crystal's structure and ground state.", "The gap in r²SCAN is typically 20 to 30% too narrow, by our tests."], "caution": "Some of these results are doubtful; see the notes after them.", "structure": {"cell": {"a": 7.756, "b": 5.769, "c": 18.067, "beta": 92.02}, "sites": [["Ba", "2e", 0, 0.2347, 0.25], ["Ba", "2f", 0.5, 0.1926, 0.25], ["Ba", "4g", 0.0276, 0.2475, 0.5884], ["Ba", "4g", 0.4987, 0.2533, 0.5806], ["Sc", "4g", 0.2515, 0.2496, 0.4114], ["Al", "4g", 0.2226, 0.2581, 0.7715], ["Al", "4g", 0.2492, 0.2485, 0.0535], ["O", "2e", 0, 0.7205, 0.25], ["O", "4g", 0.0563, 0.2597, 0.1037], ["O", "4g", 0.2366, 0.0038, 0.4965], ["O", "4g", 0.238, 0.4933, 0.9923], ["O", "4g", 0.2444, 0.023, 0.8347], ["O", "4g", 0.2658, 0.4843, 0.3213], ["O", "4g", 0.3174, 0.1839, 0.6902], ["O", "4g", 0.4674, 0.251, 0.0889]], "relaxed_in": "r²SCAN", "starting_structure": "a guess, made by putting other elements into another crystal's structure, and relaxing or resizing it with learned potentials"}, "values": {"host_band_gap_eV": 5.37, "stable_charges": null, "transition_levels": [{"charges": "+1/-1", "above_valence_band_eV": null, "below_conduction_band_eV": null}]}, "ground_state": {"method": "r²SCAN", "program": "our DFT code", "energy_above_hull_meV_per_atom": 0, "magnetic_order": "none"}, "notes_on_the_results": {"notes": ["VASP then ran HSE06 on two of the defect's structures and on the perfect cell, with the atoms held. Those are the states that were stable in r²SCAN or might become so, and the hybrid hasn't tested any other charge. The valence-band top is the perfect cell's highest level, moved by r²SCAN's step from its k-point to the true top, and the gap of 5.4 eV is HSE06's by our DFT code.", "As the Fermi level rises through the gap, the defect's charge seems to go from +1 to −1. (+1/−1) isn't settled: at a charge of 0, the search for a trapped electron found only one that has at most a quarter of its orbital on any one atom, and whose depth this method can't give. Whatever that state's energy, the charges +1 and −1 cross 3.47 eV above the valence-band top and 1.91 eV below the conduction-band bottom, so the donor level is at least that deep. The charge of −1 may not be stable at all, since the state at a charge of 0 may lie lower.", "Counting from the valence-band top, the study from r²SCAN's energies, in the same gap, has (+1/−1) unsettled at 3.36 eV.", "At a charge of +1, it has 1 O at 1.02 Å, and one O atom has moved 0.8 Å towards it. At a charge of −1, it has 1 Al at 1.86 Å and 1 Ba at 2.71 Å.", "HSE06 often makes so wide a gap too narrow, by a few tenths of an eV or, in the widest, by over 2 eV, so levels may lie further from one edge or both than is given, and one just inside the true gap may be missed."]}, "run_times": {"this_property": ["Our DFT code, r²SCAN single point (54 atoms, 12 k-points): 7 s on 16 vCPUs (AMD EPYC).", "Our DFT code, HSE06 single point with band energies (54 atoms, 8 k-points, bands at 1 k-point): 4.2 min on 32 vCPUs (Intel Xeon).", "Our DFT code, r²SCAN single point with band energies (54 atoms, 30 k-points, bands at 4 k-points): 17 s on 16 vCPUs (Intel Xeon).", "Our DFT code, r²SCAN DFPT Γ-point phonons, permittivity and Born charges with their ground state (54 atoms, 12 k-points, further k-points of its own for the field's response): 2.6 min on 16 vCPUs (AMD EPYC).", "pydefect, finite-size charge corrections, 22 runs: 2 to 6 s each on 4 vCPUs, summing to 65 s.", "Its runs, timed or not, include those on the perfect crystal, and the semilocal search for the defect's structures."]}}